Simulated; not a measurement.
{"formula": "MnSc2SnO6", "space_group": "R3", "property": "magnetic ground state among collinear orders", "method": {"name": "r²SCAN+U (U = 1.7 eV on Mn)", "program": "dft", "known_error": "On oxides and halides with a U in our tests, it told rightly whether a magnet has a net moment or is an antiferromagnet in 158 of 184, missed measured ordered moments by 0.3 μB on average, and gave an order to 10 of 11 that really have none. Its competing phases and elements may have used one too. Put on one zero, their energies agreed within 0.13 meV per atom in nine of ten, but about one magnetic run in fifty ended in another state."}, "notes": ["The moments are spins alone, and a site's is that within a sphere whose radius is about 0.4 of its atom's shortest bond.", "The values with spin–orbit coupling rest on a further run, with no atom moved and the spins started along c. All the others leave it out.", "In our tests on oxides of divalent Mn or Ni, the gap in r²SCAN with a U was mostly too narrow, by up to 1.8 eV."], "caution": "Some of these results are doubtful; see the notes after them.", "values": {"magnetic_order": "antiferromagnetic", "kind_of_order_is_decided_in_this_method": true, "net_moment_μB_per_formula_unit": 0.0, "site_moments_μB": {"Mn": [4.18, -4.18]}, "with_spin_orbit": {"sizes_of_spin_moments_μB": {"Mn": 4.18}}, "without_it_on_the_same_k_points": {"sizes_of_spin_moments_μB": {"Mn": 4.18}}, "list_of_orders": [{"order": "the ground state's order (spins opposed in 2/3 of the Mn–Mn pairs at 5.35 Å and 2/3 at 5.70 Å)", "energy_meV_per_magnetic_atom": -2.1}, {"order": "spins opposed in none of the Mn–Mn pairs at 5.35 Å and all at 5.70 Å", "energy_meV_per_magnetic_atom": -1.6}, {"order": "spins opposed in 2/3 of the Mn–Mn pairs at 5.35 Å and 1/3 at 5.70 Å", "energy_meV_per_magnetic_atom": -1.4}, {"order": "parallel spins", "energy_meV_per_magnetic_atom": 0}]}, "structure": {"cell": {"a": 5.352, "c": 14.373}, "sites": [["Mn", "3a", 0, 0, 0], ["Sc", "3a", 0, 0, 0.2164], ["Sc", "3a", 0, 0, 0.7188], ["Sn", "3a", 0, 0, 0.5111], ["O", "9b", 0.0044, 0.3122, 0.1152], ["O", "9b", 0.0486, 0.6811, 0.2781]], "relaxed_in": "r²SCAN+U (U = 1.7 eV on Mn)", "starting_structure": "a calculated one from the Alexandria database"}, "ground_state": {"method": "r²SCAN+U", "program": "dft", "energy_above_hull_meV_per_atom": 35}, "notes_on_the_results": {"notes": ["By their coarse meshes of k-points, the list's energies can be several meV off.", "Spins are opposed in 2/3 of the Mn–Mn pairs at 5.35 Å and in 2/3 at 5.70 Å. The spins form alternating (012) layers, 3.9 Å apart.", "This is the lowest state found from four collinear starts. The list's distances and energies, per Mn, are from rougher runs with fewer k-points, on the structure relaxed from parallel spins. With the full k-points, and relaxed only where that promised a gain, this state lies 2.1 meV per Mn below parallel spins. Relaxing this order promised next to no gain, so its structure is the one to which the parallel start relaxed."]}}